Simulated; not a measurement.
{"formula": "Ba3Ca2Ag2", "space_group": "C2/m", "property": "orbital make-up of the electronic states", "method": {"name": "r²SCAN, with Löwdin's projections of the states", "program": "our DFT code", "known_error": "In our tests on 61 crystals, our DFT code and VASP agreed within 0.05 eV on a centre and 1 point on a share nine times in ten, but another choice of orbitals often changes a share by 10 to 60% of itself, and typically moves a centre by 0.1 eV, or by 0.3 for an early metal's d and 0.7 for a metal's p."}, "notes": ["Our DFT code projects the states on free atoms' orbitals, made orthogonal by Löwdin's method, and our own script averages over energy, so counts and shares are approximate.", "A shell's centre is the mean energy of the middle 80% of its filled states, over all its element's atoms, and its marks are the means around their 10% and 90% points. Its count includes its share of the bonds, so a formally empty shell has one too.", "Energies are from the Fermi level, and states are counted down to −12 eV, or −17 for Ba 5p. A shell may have gaps between its marks, so its centre is a mean and needn't be a level. Weight in a distant band can pull a mark far out, and the centre too.", "Densities of states are of both spins, and are converged to about 5%, except beside narrow peaks and in dips. Those at the Fermi level are averaged over about 0.1 eV, so beside a steep edge they take in its tail.", "The rest of the states lies in shells that aren't named, such as most elements' outer s, or in no orbital, as between the atoms. Most metals' empty p shells aren't projected on, so their neighbours' counts and shares take in part of that weight.", "The empty d shells of Ba and Ca are projected on for the shares, and not for the counts.", "The d shells of Ba and Ca are wide enough to take in part of the neighbours' states, so their weight at the Fermi level can be too high.", "These states are calculated without spin–orbit coupling, which would split Ba 5p."], "caution": "The crystal's structure or ground state is in some doubt; see the notes after the results.", "structure": {"cell": {"a": 14.723, "b": 4.347, "c": 9.966, "beta": 113.91}, "sites": [["Ba", "2a", 0, 0, 0], ["Ba", "4i", 0.1165, 0, 0.4352], ["Ca", "4i", 0.324, 0, 0.1704], ["Ag", "4i", 0.3132, 0, 0.7911]], "relaxed_in": "r²SCAN", "starting_structure": "a calculated one from the Alexandria database"}, "values": {"filled_shells": {"Ba 5p": {"electrons_per_atom": 6.0, "centre_eV": -14.58, "lower_mark_eV": -14.9, "upper_mark_eV": -14.3}, "Ag 4d": {"electrons_per_atom": 9.9, "centre_eV": -4.98, "lower_mark_eV": -5.1, "upper_mark_eV": -4.9}}, "states_at_the_fermi_level_per_eV_per_atom": 0.99, "mean_states_per_eV_per_atom_in_ranges_from_the_fermi_level": {"−1.5 to 0 eV": 0.66, "−0.3 to 0 eV": 0.8, "0 to 0.3 eV": 1.14, "0 to 1.5 eV": 1.3}, "shares_at_the_fermi_level_percent": {"Ba 5d": 54, "Ca 3d": 16, "Ag 4d": 1, "the rest": 29}, "states_at_the_fermi_level_per_eV_per_atom_of_its_element": {"Ba 5d": 1.26, "Ca 3d": 0.54, "Ag 4d": 0.028}}, "ground_state": {"method": "r²SCAN", "program": "our DFT code", "energy_above_hull_meV_per_atom": 36, "magnetic_order": "ferromagnetic", "kind_of_order_is_decided_in_this_method": false}, "notes_on_the_results": {"notes": ["Within 1.5 eV of the Fermi level the density of states, per eV and atom and averaged over about 0.1 eV, is highest (1.65) at +1.25 eV. Within 1.5 eV of the Fermi level it is lowest (0.48) at −0.80 eV.", "The remaining notes are on the crystal's structure and ground state.", "The magnetic order is undecided, since no order with opposed spins was tried. DFT often gives a metal weak moments that the real one lacks, so this one's may not be real."]}, "run_times": {"this_property": ["Our DFT code, r²SCAN single point with density of states, 2 runs (7 atoms, 9×9×9 k-mesh, 17×17×17 k-mesh for the density of states, spin-polarised): 8.5 to 8.7 min each on 16 vCPUs (AMD EPYC).", "Our DFT code, r²SCAN single point with density of states, 2 runs (7 atoms, 9×9×9 k-mesh, 17×17×17 k-mesh for the density of states, spin-polarised): 12 to 14 min each on 32 vCPUs (AMD EPYC).", "Together these used 18 vCPU-hours.", "Of these, the runs added for the analysis of the shells (methods run: r²SCAN) used 9.6 vCPU-hours.", "Of these, the runs added for the analysis of the Fermi level (methods run: r²SCAN) used 8.6 vCPU-hours.", "A calculation may also rest on runs that weren't added for it."]}}